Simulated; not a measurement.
{"formula": "TlBiSnCl6", "space_group": "P4_2nm", "property": "Bader charges", "method": {"name": "r²SCAN+rVV10, with Bader's analysis of the density", "program": "our DFT code", "known_error": "In our tests on over 100 crystals, our DFT code's and VASP's mean charges of an element differed by 0.01 e in the median, and by about 0.3 e at most, in perchlorates, where our DFT code's match a calculation with all the electrons."}, "notes": ["A Bader charge is not an oxidation state: in a salt it's usually smaller, and in an alloy it also counts how the atoms share the space.", "Our own script averages the atoms' charges, and gives any maximum of the density on a bond between two like atoms of a non-metal or metalloid to those atoms.", "The values leave out spin–orbit coupling.", "The remaining notes are on the crystal's structure and ground state.", "Without spin–orbit coupling, the gap in r²SCAN+rVV10 of a compound of Pb, Bi or Po can be far wider than the real one, as it is in PbTe and Bi₂Te₃.", "With spin–orbit coupling a gap in r²SCAN+rVV10 is usually too narrow, so it needn't be nearer the real one than the gap without."], "structure": {"cell": {"a": 6.853, "c": 12.695}, "sites": [["Tl", "2a", 0, 0, 0], ["Bi", "2a", 0, 0, 0.3338], ["Sn", "2a", 0, 0, 0.6713], ["Cl", "4c", 0.1801, 0.1801, 0.501], ["Cl", "4c", 0.2089, 0.2089, 0.1903], ["Cl", "4c", 0.2222, 0.2222, 0.8216]], "relaxed_in": "r²SCAN+rVV10", "starting_structure": "a calculated one from the Alexandria database"}, "values": {"mean_charges_e": {"Tl": 0.77, "Bi": 1.76, "Sn": 1.39, "Cl": -0.65}, "mean_basin_volumes_Å3": {"Tl": 31.7, "Bi": 20.6, "Sn": 22.4, "Cl": 34.7}}, "ground_state": {"method": "r²SCAN+rVV10", "program": "our DFT code", "energy_above_hull_meV_per_atom": 78, "magnetic_order": "none"}, "notes_on_the_results": {"notes": ["The basins leave out 5% of the cell, where the density is under 0.001 electrons per bohr³."]}, "run_times": {"this_property": ["Our DFT code, r²SCAN+rVV10 single point with Bader charges (18 atoms, 64 k-points): 85 s on 4 vCPUs (Intel Xeon)."]}}